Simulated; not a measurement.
{"formula": "Fe8Co", "space_group": "I4/mmm", "property": "electric field gradients and quadrupole couplings", "method": {"name": "r²SCAN", "program": "dft", "known_error": "In our tests on 74 crystals, none a known magnet or with a U, 83 quadrupole couplings lay typically 10% from the measured ones, but small ones can be far off, and in four salts with nearly degenerate d orbitals Fe's Mössbauer splittings were mostly 1.6 to 3 times too large."}, "notes": ["The gradients are for atoms at rest. Vzz is the tensor's principal value of largest size. A coupling is the size of eQVzz/h, for the isotope's tabulated quadrupole moment Q (Stone, IAEA, INDC(NDS)-0833, 2021). A site's number counts its element's sites in the structure's order.", "The gradients are those of the magnetic state, whose order, uneven filling of the orbitals or slight distortion can give a site a gradient or an asymmetry that the structure's symmetry forbids. Where it makes a site's atoms differ, the largest is given. An NQR line leaves out the hyperfine field of that order, which would split it.", "The remaining notes are on the crystal's structure and ground state.", "r²SCAN puts the magnetic metals Cr, Fe and Co too low in energy beside many of their compounds, so one that has been made can seem unstable, most of all where that element is among its competing phases.", "r²SCAN can give a metal moments that are too large, or that the real one lacks, and can choose the wrong order."], "caution": "Some of these results are doubtful; see the notes after them.", "values": {"sites": {"Fe1": {"Vzz_1e21_V_per_m2": -1.08, "asymmetry": 0.52}, "Fe2": {"Vzz_1e21_V_per_m2": -0.53, "asymmetry": 0.97}, "Co": {"Vzz_1e21_V_per_m2": 1.0, "asymmetry": 0.0, "Vzz_axis": "along c", "isotope": "59Co", "quadrupole_coupling_size_MHz": 10.2, "highest_NQR_line_MHz": 2.19}}}, "structure": {"cell": {"a": 8.588, "c": 2.843}, "sites": [["Fe", "8h", 0.3355, 0.3355, 0], ["Fe", "8i", 0.3344, 0, 0], ["Co", "2a", 0, 0, 0]], "relaxed_in": "r²SCAN", "starting_structure": "a calculated one from the Alexandria database"}, "ground_state": {"method": "r²SCAN", "program": "dft", "energy_above_hull_meV_per_atom": 2, "magnetic_order": "ferromagnetic"}, "notes_on_the_results": {"notes": ["By Löwdin's projections, Co's d orbitals hold 7.78 electrons, and dxy + dx²−y² − (dxz + dyz)/2 − dz² is +0.02, with z along the axis of Vzz. These counts move charge from anions to cations, so they compare only between sites with like neighbours, and to about 0.03 electron. A positive imbalance makes Vzz more positive, but uneven p orbitals, which aren't counted, often outweigh it.", "At Fe1 and Fe2, a coarser mesh of k-points may change the gradient by up to a quarter, or by 0.04 × 10²¹ V/m² where it is small.", "Where the asymmetry is near 1, Vzz's sign and axis say little."]}, "run_times": {"this_property": ["r²SCAN single point with electric field gradients, 2 runs (9 atoms, spin-polarised): 43 s (2,187 k-points) and 63 s (3,993 k-points) on 16 vCPUs (AMD EPYC).", "r²SCAN single point (9 atoms, 768 k-points, spin-polarised): 72 s on 4 vCPUs (AMD EPYC).", "Together these used 33 vCPU-minutes."]}}